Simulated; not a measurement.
{"molecule": "TiCl3(SMe)", "what": "How trichloro(methanethiolato)titanium ionises, takes up an electron and breaks into ions, in the gas", "formula": "CH3Cl3STi", "ligands": {"SMe": "methanethiolato"}, "about": "Each species is calculated as one molecule in vacuum, in its lowest form found. Molecules are chosen to fill series, and some have never been made.", "series": ["The ions of MCl3(SMe), in the gas", "The ions of Ti(SMe)X3, in the gas", "The ions of TiCl3X, in the gas", "The ions of TiCl₄₋ₙ(SMe)ₙ, in the gas", "Ions by the loss of Cl from MCl3(SMe), in the gas", "Ions by the loss of X from Ti(SMe)X3, in the gas", "Ions by the loss of Cl from TiCl3X, in the gas", "Ions by the loss of SMe from MCl3(SMe), in the gas", "Ions by the loss of SMe from Ti(SMe)X3, in the gas", "Ions by the loss of X from TiCl3X, in the gas"], "method": {"program": "PySCF 2.15.1, with density fitting. Our own code converges most of its orbitals, by direct minimisation, moves the atoms, and does some of its sums in a faster order.", "structures": "Relaxed in ωB97X-D3(BJ) and def2-TZVP (def2-SVP on C and H past 12 atoms), with core potentials beyond Kr, and with diffuse s and p functions for an anion. Differences of its forces gave the harmonic vibrations. Hirshfeld's charges and spins rest on spherical, spin-restricted Hartree–Fock atoms in their ground configurations, with fractional fillings.", "search": "A neutral's shapes, conformers and spins were searched with the learned potential OrbMol-v2, and then with DFT. Each ion was relaxed in its likely spins, first in def2-SVP, from the neutral's structure, from forms that the potential proposed and, with up to 8 atoms, from stretched and bent ones. SMe⁺ also started with a hydrogen moved on to the radical's N, O or S. An ion is given in the lowest form that any start reached, even if its bonds changed. Other isomers weren't searched for, and may lie lower. For TiCl2(SMe)⁺, a low form with other bonds that the search had passed over was then tried in ωB97M-V. Whatever its spin, such a further form is given only if, with the shared terms, it's over 0.05 eV below the first in ωB97M-V, and below it in another functional too.", "energies": "Differences of single points on those structures, with all electrons and scalar relativity (X2C), in x2c-TZVPPall with diffuse s, p and d functions (on H, x2c-TZVPall with a diffuse s). Each electronic state is the lowest found in ωB97X-D3(BJ), and the other methods start from it. Open shells are unrestricted, and so is a singlet where that was found to lower it. The main method is ωB97M-V, whose VV10 term is added after convergence, and B2GP-PLYP is a double hybrid. Each species has the spin that is lowest in ωB97M-V, unless all three other functionals put another lower. PBE0, and r²SCAN more so, tend to spread a hole or an extra electron too widely, which makes such ions too stable. An anion counts only if it holds its electron, in ωB97M-V and at its own structure, since the energy of one that doesn't depends on the basis.", "CCSD(T)": "On BHandHLYP's determinant of the same state, in x2c-QZVPPall with diffuse s to f functions (on H, x2c-TZVPPall with diffuse s and p). The empty orbitals are cut to the natural ones with fillings over about 10⁻⁴, and MP2 adds the rest. The valence is correlated, with the outer core of groups 1 to 12 and the filled d shell of groups 13 and 14. It isn't extrapolated to a complete basis.", "shared_terms": "Every method's value includes the same spin–orbit shift, from two-component X2C with Boettger's screening, in a split-valence basis, with 30% exact and 70% non-collinear Slater exchange, whose spin part is scaled where a transition metal's spin would otherwise change. In tests that scaling itself lowered a state by up to 0.14 eV (2% of an ionisation energy), and which states had it isn't recorded. The shift can also miss much of a degenerate level's lowering, which matters most in small radicals of heavy metals. Adiabatic values and thresholds are for 0 K, with the same unscaled zero-point energies. Vertical ones have none. An affinity is positive where the anion lies below the neutral.", "neutrals_whose_search_was_refined_in_PBE0-D3(BJ)_in_dft": ["TiCl3(SMe)", "TiCl3", "SMe"]}, "checks_against_measurements": ["On 24 measured vertical ionisation energies of transition metals' compounds (d⁰ and d¹⁰ halides and oxides, metallocenes and two carbonyls), ωB97M-V is off by a mean of 0.22 eV (2.3%), which passes the limit of 5% that was set beforehand, as do its trends. It had no case like this one, so this counts as unchecked.", "On 23 measured adiabatic ionisation energies of transition metals' compounds (small oxides, carbonyls, Cp compounds and three monofluorides), ωB97M-V is off by a mean of 0.22 eV (2.9%), which passes the limit of 5% that was set beforehand, as do its trends. It had no case like this one, so this counts as unchecked.", "On 36 measured adiabatic electron affinities of transition metals' compounds (mostly oxides and carbonyls, with only two halides), ωB97M-V is off by a mean of 0.20 eV (9.8%), which passes the limit of 12% that was set beforehand, as do its trends. It had no case like this one, so this counts as unchecked.", "On 14 measured vertical detachment energies (two thirds of them of metal halides' closed-shell anions), ωB97M-V is off by a mean of 0.13 eV (2.7%), but that is too few to judge. It gave no value for 1 more. Its mean signed error is -2.0%, and its largest is 0.22 eV. Its differences between related molecules are 17% off, and 5 of the 5 that are clearly not zero have the right sign. The other methods' mean errors are PBE0-D3(BJ) 11.1% on 14, r²SCAN-D4 15.0% on 14, B2GP-PLYP-D3(BJ) 5.4% on 14, CCSD(T) 1.2% on 14.", "On 16 measured thresholds of dissociative ionisation (of halomethanes, three hydrides and three carbonyls), ωB97M-V is off by a mean of 0.25 eV (2.1%), which passes the limit of 3% that was set beforehand, as do its trends. It had no case like this one, so this counts as unchecked.", "Vertical affinities and the other thresholds have no check of their own."], "check_of_the_search": "120 of these molecules, of up to 25 atoms, were drawn at random and calculated again from other starts, with twice the search. Of 63 main-group ones, 59 kept their ionisation energies and adiabatic affinity within 0.05 eV (about 0.5% of an ionisation energy), and in 1 a value changed by over 0.2 eV or only one search found the ion. Of 57 with a transition metal, 54 kept their ionisation energies and adiabatic affinity within 0.05 eV (about 0.5% of an ionisation energy), and in none a value changed by over 0.2 eV or only one search found the ion.", "check_in_a_second_code": "Psi4 1.11 repeated ωB97M-V's single points for 56 small molecules drawn at random, from its own first guess and with no search for the electronic state. Of 99 adiabatic ionisation energies and affinities, 88 agree within 0.02 eV (about 0.2% of an ionisation energy, or 1% of an affinity), and 9 differ by over 0.1 eV. In 8 of those Psi4's total energies are the higher, as they would be if it stopped in a higher state. The median difference is 0.3 meV. ", "doubts": ["Some of these results are doubtful; see the notes after them."], "ionisation": {"vertical_ionisation_energy": {"eV": {"ωB97M-V": 9.73, "PBE0-D3(BJ)": 9.61, "r²SCAN-D4": 9.53, "B2GP-PLYP-D3(BJ)": 9.71, "CCSD(T)": 9.81}, "agreement": "They agree on its sign, and span 0.28 eV (3% of ωB97M-V's).", "of_which_eV": {"spin–orbit": 0.0}}, "adiabatic_ionisation_energy": {"eV": {"ωB97M-V": 9.23, "PBE0-D3(BJ)": 9.14, "r²SCAN-D4": 9.12, "B2GP-PLYP-D3(BJ)": 9.22, "CCSD(T)": 9.32}, "agreement": "They agree on its sign, and span 0.20 eV (2% of ωB97M-V's).", "of_which_eV": {"zero-point": -0.03, "spin–orbit": 0.0}}, "the_ion's_relaxation_from_the_neutral's_structure_in_ωB97M-V_eV": -0.48, "the_orbital_that_is_emptied_in_ωB97M-V": {"percent_on": {"S 3p": 75, "Cl 3p": 10, "Ti 3d": 9, "H 1s": 4}, "rms_radius_Å": 1.7, "without_that_electron_it_is_a": "doublet"}}, "attachment": {"vertical_electron_affinity": {"eV": {"ωB97M-V": 2.33, "PBE0-D3(BJ)": 2.13, "r²SCAN-D4": 1.77, "B2GP-PLYP-D3(BJ)": 1.85, "CCSD(T)": 2.01}, "agreement": "They agree on its sign, and span 0.56 eV (24% of ωB97M-V's).", "of_which_eV": {"spin–orbit": 0.0}}, "adiabatic_electron_affinity": {"eV": {"ωB97M-V": 2.86, "PBE0-D3(BJ)": 2.61, "r²SCAN-D4": 2.26, "B2GP-PLYP-D3(BJ)": 2.35, "CCSD(T)": 2.48}, "agreement": "They agree on its sign, and span 0.60 eV (21% of ωB97M-V's).", "of_which_eV": {"zero-point": 0.04, "spin–orbit": 0.0}}, "anion's_vertical_detachment_energy": {"eV": {"ωB97M-V": 3.21, "PBE0-D3(BJ)": 2.94, "r²SCAN-D4": 2.51, "B2GP-PLYP-D3(BJ)": 2.63, "CCSD(T)": 2.79}, "agreement": "They agree on its sign, and span 0.70 eV (22% of ωB97M-V's).", "of_which_eV": {"spin–orbit": 0.0}}, "the_ion's_relaxation_from_the_neutral's_structure_in_ωB97M-V_eV": -0.49, "the_extra_electron's_orbital_in_the_relaxed_anion_in_ωB97M-V": {"percent_on": {"Ti 3d": 78, "Cl 3p": 13, "beyond the free atoms' filled and partly filled shells": 8}, "rms_radius_Å": 1.3, "without_that_electron_it_is_a": "singlet"}}, "breaking": {"a_threshold_is": "The least energy that an electron has to bring, for two parts at rest in their lowest forms. An ion can appear later than that, since no barrier or rate of breaking is calculated, and attachment happens only at the molecule's resonances, which aren't calculated either. A negative threshold means that the step gives out energy. To break a bond into neutrals or an ion pair, an electron usually has to excite the molecule first, which can take several eV more than the energy given. Only the breaks that are listed were calculated, and another, such as one within a ligand or the loss of H2 or HX, may need less.", "breaks": [{"parts": [{"species": "TiCl2(SMe)", "name": "dichloro(methanethiolato)titanium", "spins": {"TiCl2(SMe)": "doublet", "TiCl2(SMe)⁺": "singlet", "TiCl2(SMe)⁻": "triplet"}, "in_ωB97M-V_eV": {"adiabatic ionisation energy, to TiCl2(SMe)⁺ (rearranged)": 8.32, "adiabatic electron affinity": 1.98}, "notes": ["TiCl2(SMe)⁺ has 1 new Ti–H contact at a bonding distance (2.19 Å).", "In ωB97M-V a singlet form of TiCl2(SMe)⁺ with the neutral's bonds lies 0.01 eV higher at 0 K, and gives an ionisation energy of 8.33 eV."]}, {"species": "Cl", "name": "chlorine atom", "spins": {"Cl": "doublet", "Cl⁺": "triplet", "Cl⁻": "singlet"}, "in_ωB97M-V_eV": {"adiabatic ionisation energy": 12.99, "adiabatic electron affinity": 3.59}}], "thresholds": [{"bond dissociation energy at 0 K": "TiCl3(SMe) → TiCl2(SMe) + Cl", "eV": {"ωB97M-V": 3.82, "PBE0-D3(BJ)": 3.98, "r²SCAN-D4": 4.32, "B2GP-PLYP-D3(BJ)": 4.26, "CCSD(T)": 4.2}, "agreement": "They agree on its sign, and span 0.50 eV (13% of ωB97M-V's).", "of_which_eV": {"zero-point": -0.06, "spin–orbit": -0.04}}, {"dissociative ionisation": "e⁻ + TiCl3(SMe) → TiCl2(SMe)⁺ (rearranged) + Cl + 2 e⁻", "eV": {"ωB97M-V": 12.14, "PBE0-D3(BJ)": 12.12, "r²SCAN-D4": 12.18, "B2GP-PLYP-D3(BJ)": 12.12, "CCSD(T)": 12.17}, "agreement": "They agree on its sign, and span 0.06 eV (0% of ωB97M-V's).", "of_which_eV": {"zero-point": -0.04, "spin–orbit": -0.04}, "dissociation_energy_of_TiCl3(SMe)⁺_into_these_in_ωB97M-V_eV": 2.91}, {"dissociative ionisation": "e⁻ + TiCl3(SMe) → TiCl2(SMe) + Cl⁺ + 2 e⁻", "eV": {"ωB97M-V": 16.81, "PBE0-D3(BJ)": 16.96, "r²SCAN-D4": 17.35, "B2GP-PLYP-D3(BJ)": 17.15, "CCSD(T)": 17.1}, "agreement": "They agree on its sign, and span 0.54 eV (3% of ωB97M-V's).", "of_which_eV": {"zero-point": -0.06, "spin–orbit": -0.01}, "dissociation_energy_of_TiCl3(SMe)⁺_into_these_in_ωB97M-V_eV": 7.58}, {"dissociative attachment": "e⁻ + TiCl3(SMe) → TiCl2(SMe)⁻ + Cl", "eV": {"ωB97M-V": 1.85, "PBE0-D3(BJ)": 2.15, "r²SCAN-D4": 2.65, "B2GP-PLYP-D3(BJ)": 2.51, "CCSD(T)": 2.44}, "agreement": "They agree on its sign, and span 0.80 eV (43% of ωB97M-V's).", "of_which_eV": {"zero-point": -0.09, "spin–orbit": -0.04}, "dissociation_energy_of_TiCl3(SMe)⁻_into_these_in_ωB97M-V_eV": 4.71}, {"dissociative attachment": "e⁻ + TiCl3(SMe) → TiCl2(SMe) + Cl⁻", "eV": {"ωB97M-V": 0.24, "PBE0-D3(BJ)": 0.46, "r²SCAN-D4": 0.75, "B2GP-PLYP-D3(BJ)": 0.76, "CCSD(T)": 0.67}, "agreement": "They agree on its sign, and span 0.52 eV (217% of ωB97M-V's).", "of_which_eV": {"zero-point": -0.06, "spin–orbit": 0.0}, "dissociation_energy_of_TiCl3(SMe)⁻_into_these_in_ωB97M-V_eV": 3.1}, {"ion pair": "e⁻ + TiCl3(SMe) → TiCl2(SMe)⁺ (rearranged) + Cl⁻ + e⁻", "eV": {"ωB97M-V": 8.56, "PBE0-D3(BJ)": 8.61, "r²SCAN-D4": 8.61, "B2GP-PLYP-D3(BJ)": 8.61, "CCSD(T)": 8.65}, "agreement": "They agree on its sign, and span 0.09 eV (1% of ωB97M-V's).", "of_which_eV": {"zero-point": -0.04, "spin–orbit": 0.0}}]}, {"parts": [{"species": "TiCl3", "name": "titanium trichloride", "spins": {"TiCl3": "doublet", "TiCl3⁺": "singlet", "TiCl3⁻": "triplet"}, "in_ωB97M-V_eV": {"adiabatic ionisation energy": 9.18, "adiabatic electron affinity": 2.18}}, {"species": "SMe", "name": "methanethiyl radical", "spins": {"SMe": "doublet", "SMe⁺": "singlet", "SMe⁻": "singlet"}, "in_ωB97M-V_eV": {"adiabatic ionisation energy, to SMe⁺ (rearranged)": 7.86, "adiabatic electron affinity": 1.8}, "notes": ["SMe⁺ has 1 stretched or broken C–H bond (2.25 Å) and 1 new S–H contact at a bonding distance (1.35 Å).", "In the search's def2-SVP, the lowest form with the neutral's bonds is a triplet 1.2 eV higher, which may not be a minimum."]}], "thresholds": [{"bond dissociation energy at 0 K": "TiCl3(SMe) → TiCl3 + SMe", "eV": {"ωB97M-V": 2.42, "PBE0-D3(BJ)": 2.62, "r²SCAN-D4": 2.9, "B2GP-PLYP-D3(BJ)": 2.95, "CCSD(T)": 2.87}, "agreement": "They agree on its sign, and span 0.53 eV (22% of ωB97M-V's).", "of_which_eV": {"zero-point": -0.11, "spin–orbit": -0.01}}, {"dissociative ionisation": "e⁻ + TiCl3(SMe) → TiCl3⁺ + SMe + 2 e⁻", "eV": {"ωB97M-V": 11.6, "PBE0-D3(BJ)": 11.59, "r²SCAN-D4": 11.57, "B2GP-PLYP-D3(BJ)": 11.7, "CCSD(T)": 11.73}, "agreement": "They agree on its sign, and span 0.16 eV (1% of ωB97M-V's).", "of_which_eV": {"zero-point": -0.09, "spin–orbit": -0.01}, "dissociation_energy_of_TiCl3(SMe)⁺_into_these_in_ωB97M-V_eV": 2.37}, {"dissociative ionisation": "e⁻ + TiCl3(SMe) → TiCl3 + SMe⁺ (rearranged) + 2 e⁻", "eV": {"ωB97M-V": 10.28, "PBE0-D3(BJ)": 10.62, "r²SCAN-D4": 10.89, "B2GP-PLYP-D3(BJ)": 10.85, "CCSD(T)": 10.75}, "agreement": "They agree on its sign, and span 0.61 eV (6% of ωB97M-V's).", "of_which_eV": {"zero-point": -0.12, "spin–orbit": 0.0}, "dissociation_energy_of_TiCl3(SMe)⁺_into_these_in_ωB97M-V_eV": 1.05}, {"dissociative attachment": "e⁻ + TiCl3(SMe) → TiCl3⁻ + SMe", "eV": {"ωB97M-V": 0.25, "PBE0-D3(BJ)": 0.58, "r²SCAN-D4": 1.07, "B2GP-PLYP-D3(BJ)": 0.95, "CCSD(T)": 0.92}, "agreement": "They agree on its sign, and span 0.82 eV (328% of ωB97M-V's).", "of_which_eV": {"zero-point": -0.14, "spin–orbit": -0.01}, "dissociation_energy_of_TiCl3(SMe)⁻_into_these_in_ωB97M-V_eV": 3.11}, {"dissociative attachment": "e⁻ + TiCl3(SMe) → TiCl3 + SMe⁻", "eV": {"ωB97M-V": 0.63, "PBE0-D3(BJ)": 0.93, "r²SCAN-D4": 1.21, "B2GP-PLYP-D3(BJ)": 1.22, "CCSD(T)": 1.07}, "agreement": "They agree on its sign, and span 0.59 eV (94% of ωB97M-V's).", "of_which_eV": {"zero-point": -0.1, "spin–orbit": 0.0}, "dissociation_energy_of_TiCl3(SMe)⁻_into_these_in_ωB97M-V_eV": 3.49}, {"ion pair": "e⁻ + TiCl3(SMe) → TiCl3⁻ + SMe⁺ (rearranged) + e⁻", "eV": {"ωB97M-V": 8.1, "PBE0-D3(BJ)": 8.59, "r²SCAN-D4": 9.05, "B2GP-PLYP-D3(BJ)": 8.85, "CCSD(T)": 8.79}, "agreement": "They agree on its sign, and span 0.95 eV (12% of ωB97M-V's).", "of_which_eV": {"zero-point": -0.15, "spin–orbit": 0.0}}]}], "notes": ["In ωB97M-V the lowest dissociative ionisation here is e⁻ + TiCl3(SMe) → TiCl3 + SMe⁺ (rearranged) + 2 e⁻, at 10.28 eV. It's the lowest in the other methods too.", "Of the thresholds given, the lowest whose ion keeps its own bonds is e⁻ + TiCl3(SMe) → TiCl3⁺ + SMe + 2 e⁻, at 11.60 eV.", "In ωB97M-V the lowest dissociative attachment here is e⁻ + TiCl3(SMe) → TiCl2(SMe) + Cl⁻, at 0.24 eV. It's the lowest in the other methods too."]}, "structures": [{"species": "TiCl3(SMe)", "spin": "singlet", "in_ωB97X-D3(BJ)": {"parts": [{"part": "Ti", "count": 1, "Hirshfeld_charge_e": 0.38}, {"part": "Cl", "count": 2, "distances_Å": {"Ti–Cl": 2.181}, "Hirshfeld_charge_e": -0.14}, {"part": "Cl", "count": 1, "distances_Å": {"Ti–Cl": 2.16}, "Hirshfeld_charge_e": -0.11}, {"part": "SMe", "count": 1, "distances_Å": {"Ti–S": 2.212}, "Hirshfeld_charge_e": 0.01}], "angles_degrees": {"Cl–Ti–Cl": [110, 112, 113], "Cl–Ti–S": [105, 107, 109]}, "zero_point_energy_eV": 1.196, "atoms_Å": "Ti 0.000 0.000 0.000; Cl -0.160 -1.188 -1.822; Cl -1.780 1.233 0.225; Cl 0.416 -1.213 1.738; C 1.047 2.326 -1.558; S 1.734 1.362 -0.170; H 0.416 1.715 -2.204; H 1.890 2.690 -2.145; H 0.472 3.162 -1.165"}}, {"species": "TiCl3(SMe)⁺", "spin": "doublet", "⟨S²⟩_in_ωB97M-V": 0.75, "starts_relaxed": {"by the learned potential": 20, "by DFT": 2}, "in_ωB97X-D3(BJ)": {"parts": [{"part": "Ti", "count": 1, "Hirshfeld_charge_e": 0.49, "Hirshfeld_spin": 0.01}, {"part": "Cl", "count": 3, "distances_Å": {"Ti–Cl": 2.125}, "Hirshfeld_charge_e": -0.01, "Hirshfeld_spin": 0.03}, {"part": "SMe", "count": 1, "distances_Å": {"Ti–S": 2.433}, "Hirshfeld_charge_e": 0.52, "Hirshfeld_spin": 0.94}], "angles_degrees": {"Cl–Ti–Cl": [116], "Cl–Ti–S": [101, 102, 103]}, "zero_point_energy_eV": 1.171, "atoms_Å": "Ti 0.000 0.000 0.000; Cl 1.762 1.171 -0.196; Cl -1.829 1.025 -0.288; Cl 0.099 -1.969 -0.794; C 1.447 -1.477 2.574; S 0.011 -0.435 2.394; H 2.261 -1.140 1.931; H 1.142 -2.483 2.261; H 1.736 -1.489 3.624"}}, {"species": "TiCl3(SMe)⁻", "spin": "doublet", "⟨S²⟩_in_ωB97M-V": 0.75, "starts_relaxed": {"by the learned potential": 20, "by DFT": 2}, "in_ωB97X-D3(BJ)": {"parts": [{"part": "Ti", "count": 1, "Hirshfeld_charge_e": 0.24, "Hirshfeld_spin": 0.89}, {"part": "Cl", "count": 3, "distances_Å": {"Ti–Cl": 2.29}, "Hirshfeld_charge_e": -0.31, "Hirshfeld_spin": 0.02}, {"part": "SMe", "count": 1, "distances_Å": {"Ti–S": 2.307}, "Hirshfeld_charge_e": -0.29, "Hirshfeld_spin": 0.03}], "angles_degrees": {"Cl–Ti–Cl": [111, 115], "Cl–Ti–S": [106, 109]}, "zero_point_energy_eV": 1.158, "atoms_Å": "Ti 0.000 0.000 0.000; Cl -0.197 -1.144 -1.974; Cl -1.728 1.434 0.448; Cl 0.321 -1.444 1.753; C 1.326 2.360 -1.632; S 1.870 1.331 -0.231; H 1.109 1.738 -2.502; H 2.121 3.063 -1.890; H 0.429 2.923 -1.365"}}], "notes_on_the_results": {"doubts": ["ωB97M-V is 0.69 eV from CCSD(T) for e⁻ + TiCl3(SMe) → TiCl3⁻ + SMe⁺ (rearranged) + e⁻ (and over 0.35 eV for the adiabatic electron affinity, the anion's vertical detachment energy and 7 more thresholds), so the main value is unsure.", "CCSD(T) is unsure, since its triples move it by 1.07 eV for e⁻ + TiCl3(SMe) → TiCl3⁻ + SMe (and over 0.6 eV for the vertical electron affinity, the adiabatic electron affinity, the anion's vertical detachment energy and 8 more thresholds)."]}, "run_times": ["ωB97X-D3(BJ) relaxations of a neutral species, with its vibrations, and its single points in four functionals and with spin–orbit coupling, and its ions at that structure, its Hartree–Fock orbitals and its dipole in small fields, in PySCF (9 atoms): 506 s on 8 vCPUs (AMD EPYC).", "CCSD(T) in a quadruple-zeta basis, in PySCF, 18 runs (4 to 9 atoms): 82 to 6,797 s each on 16 vCPUs (AMD EPYC, Intel Xeon).", "search over the ions' shapes, conformers and spins, with the learned potential OrbMol-v2, 4 runs (4 to 9 atoms): 21 to 48 s each on 4 vCPUs (AMD EPYC).", "ωB97X-D3(BJ) relaxations of a cation, with its vibrations, and its single points in four functionals and with spin–orbit coupling, in PySCF (9 atoms): 918 s on 8 vCPUs (AMD EPYC).", "ωB97X-D3(BJ) relaxations of an anion, with its vibrations, and its single points in four functionals and with spin–orbit coupling, in PySCF (9 atoms): 1,385 s on 8 vCPUs (Intel Xeon).", "search over shapes, conformers and spins, with the learned potential OrbMol-v2 (8 atoms): 26 s on 4 vCPUs (AMD EPYC).", "ωB97X-D3(BJ) relaxations of a neutral species, with its vibrations, and its single points in four functionals and with spin–orbit coupling, and its ions at that structure, its Hartree–Fock orbitals and its dipole in small fields, in PySCF, 4 runs (1 to 8 atoms): 20 to 2,083 s each on 4 vCPUs (AMD EPYC).", "ωB97X-D3(BJ) relaxations of a cation, with its vibrations, and its single points in four functionals and with spin–orbit coupling, in PySCF, 5 runs (1 to 8 atoms): 14 to 2,141 s each on 4 vCPUs (AMD EPYC, Intel Xeon).", "ωB97X-D3(BJ) relaxations of an anion, with its vibrations, and its single points in four functionals and with spin–orbit coupling, in PySCF, 4 runs (1 to 8 atoms): 13 to 3,046 s each on 4 vCPUs (AMD EPYC).", "CCSD(T) in a quadruple-zeta basis, in PySCF, 6 runs (1 to 5 atoms): 6 to 41 s each on 4 vCPUs (AMD EPYC)."]}